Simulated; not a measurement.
{"formula": "EuSe", "space_group": "Fm-3m", "property": "the optical frequencies, with the atoms that move in each", "method": {"name": "lattice dynamics at Γ, starting from the crystal as relaxed in AM05", "program": "VASP 6.6.1", "run_in": "AM05", "as_run": ["VASP calculated the vibrations at Γ from displacements in AM05, for the relaxed crystal, in its magnetic order."], "in_general": "The harmonic frequencies at the zone centre of the primitive cell are calculated in the ground state's own method and magnetic order, for a metal or an insulator. They leave out the longitudinal shift, anharmonicity and the rest of the zone, so they can't show that a crystal is stable. Against 15 or more crystals' measurements, r²SCAN's and HSE06's highest frequency was typically 2 or 3% off, more if soft. Our DFT code gives the force constants, or VASP the forces on displaced atoms, from which our own scripts take them. The scripts impose the crystal's symmetry and the acoustic sum rule, and find the modes.", "caveats": ["The ground state's runs didn't search the filling of the open d or f shell, so a state of lower energy, perhaps with a gap, may have been missed."]}, "notes": ["VASP calculated the vibrations at Γ from displacements in AM05, for the relaxed crystal, in its magnetic order."], "values": {"lowest_optical_vibration_at_Γ_in_cm⁻¹": 147, "highest_vibration_at_Γ_without_the_longitudinal_shift_in_cm⁻¹": 147}, "structure": {"cell": {"a": 5.986}, "sites": [["Eu", "4a", 0, 0, 0], ["Se", "4b", 0.5, 0.5, 0.5]], "relaxed_in": "AM05", "starting_structure": "a measured one from the Crystallography Open Database"}, "notes_on_the_results": {"notes": ["Optical vibrations at Γ in cm⁻¹: 147 (×3). Its kinetic energy is 66% Se and 34% Eu.", "Each element's frequency in cm⁻¹, if one of its atoms moved in every primitive cell, all in step, with the other atoms held, as a root mean square over sites and directions: Eu 86 and Se 119. The root mean square of all the frequencies at Γ, with the three acoustic ones as zero, is 104 cm⁻¹."]}, "run_times": {"this_calculation": ["VASP, AM05 forces in one displaced cell for Γ phonons, 2 runs (2 atoms, 16×16×16 k-mesh, spin-polarised): 1.8 min each on 16 vCPUs (AMD EPYC)."]}}